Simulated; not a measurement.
{"formula": "Ni2HfSn", "space_group": "Fm-3m", "property": "relaxed structure and ground state", "method": {"name": "PBE+D3", "program": "dft", "in_general": "The crystal is relaxed with density functional theory in a plane-wave PAW code, using PBE+D3, with spin. That is PBE, a GGA functional, with the D3(BJ) correction for dispersion forces. DFT starts from a learned potential's guess (PET-MAD or PET-OMat) where that lies near the starting structure, and from the starting structure too where the guess goes far. A few collinear magnetic orders are tried wherever a moment survives, and the relaxation keeps the starting symmetry unless such an order lowers it. All this is at 0 K, for perfectly ordered crystals, without zero-point energy, spin–orbit coupling or a Hubbard U."}, "values": {"volume_Å3_per_atom": 15.03, "density_g_per_cm3": 11.45, "formation_energy_eV_per_atom": -0.532, "band_gap_eV": 0.0, "magnetic_order": "none"}, "structure": {"cell": {"a": 6.219}, "sites": [["Ni", "8c", 0.25, 0.25, 0.25], ["Hf", "4a", 0, 0, 0], ["Sn", "4b", 0.5, 0.5, 0.5]], "relaxed_in": "PBE+D3", "starting_structure": "a measured one from the Crystallography Open Database", "before_relaxation": {"space_group": "Fm-3m", "cell": {"a": 6.24}, "sites": [["Ni", "8c", 0.25, 0.25, 0.25], ["Hf", "4a", 0, 0, 0], ["Sn", "4b", 0.5, 0.5, 0.5]]}}, "measured": ["Measured at an unlisted temperature: a = 6.240 Å (Journal of Magnetism and Magnetic Materials 30, 374, 1983; COD 1523151). The relaxed volume is 1.0% smaller."], "notes_on_the_results": {"notes": ["Relaxed Ni₂HfSn: space group Fm-3m, 4 atoms in the primitive cell, 15.03 Å³ per atom, 11.45 g/cm³", "Neighbours: Ni has 4 Sn at 2.69 Å, 4 Hf at 2.69 Å and 6 Ni at 3.11 Å. Hf has 8 Ni at 2.69 Å and 6 Sn at 3.11 Å. Sn has 8 Ni at 2.69 Å and 6 Hf at 3.11 Å.", "Formation energy: −0.532 eV per atom, from ferromagnetic fcc Ni (space group Fm-3m), hcp Hf (space group P6_3/mmc) and white Sn (space group I4_1/amd; PBE+D3 puts this form 49 meV per atom lower than grey Sn).", "Magnetism: no moments. No lower state came from starting with parallel spins.", "Band gap (PBE+D3): none, so it is a metal. The density of states at the Fermi level, averaged over about 0.1 eV, is 0.50 per eV per atom."]}, "run_times": {"this_calculation": ["PBE+D3 single point, 4 runs (4 atoms): from 3 s (5×5×5 k-mesh, spin-polarised) to 6 s (8×8×8 k-mesh, spin-polarised, light settings) on 4 vCPUs (Intel Xeon), summing to 18 s.", "PBE+D3 relaxation, 2 runs (4 atoms): 7 s (9×9×9 k-mesh, 5 steps) and 11 s (15×15×15 k-mesh, 4 steps) on 4 vCPUs (Intel Xeon).", "PBE+D3 single point with band energies (4 atoms, 9×9×9 k-mesh, bands at 132 k-points): 5 s on 4 vCPUs (Intel Xeon).", "s-dftd3, D3 dispersion energies at several volumes (4 atoms): 1 s on 4 vCPUs (AMD EPYC).", "Together these used 2.8 vCPU-minutes."]}}